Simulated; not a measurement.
{"formula": "MgPt2Cu", "space_group": "I4/mmm", "property": "Bader charges", "method": {"name": "r²SCAN, with Bader's analysis of the density", "program": "our DFT code", "known_error": "In our tests on over 100 crystals, our DFT code's and VASP's mean charges of an element differed by 0.01 e in the median, and by about 0.3 e at most, in perchlorates, where our DFT code's match a calculation with all the electrons."}, "notes": ["A Bader charge is not an oxidation state: in a salt it's usually smaller, and in an alloy it also counts how the atoms share the space.", "Our own script averages the atoms' charges, and gives any maximum of the density on a bond between two like atoms of a non-metal or metalloid to those atoms.", "Electrons between the atoms, as in an electride, count as an atom's unless the density has a maximum there.", "The values leave out spin–orbit coupling."], "structure": {"cell": {"a": 3.972, "c": 7.312}, "sites": [["Mg", "2a", 0, 0, 0], ["Pt", "4d", 0, 0.5, 0.25], ["Cu", "2b", 0, 0, 0.5]], "relaxed_in": "r²SCAN", "starting_structure": "a calculated one from the Alexandria database"}, "values": {"mean_charges_e": {"Mg": 1.64, "Pt": -0.93, "Cu": 0.22}, "mean_basin_volumes_Å3": {"Mg": 4.9, "Pt": 20.6, "Cu": 11.6}}, "ground_state": {"method": "r²SCAN", "program": "our DFT code", "energy_above_hull_meV_per_atom": 22, "magnetic_order": "none"}, "notes_on_the_results": {"notes": ["The remaining notes are on the crystal's structure and ground state.", "The crystal lies 22 meV per atom above another structure of this formula, one from OQMD in space group P4/mmm."]}, "run_times": {"this_property": ["Our DFT code, r²SCAN single point with Bader charges (4 atoms, 3,456 k-points): 41 s on 4 vCPUs (Intel Xeon)."]}}